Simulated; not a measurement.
{"material": "amorphous Sb₃₄Se₃₇S₂₉", "family": "infrared chalcogenide glasses", "design": {"base": "Se", "second": "S", "second_percent": 29, "third": "Sb", "third_percent": 34, "fourth": null, "fourth_percent": 0}, "nominal_atomic_percent": {"S": 29.0, "Sb": 34.0, "Se": 37.0}, "method": "One cell of this glass. A learned potential (a NEP) made a melt of about 100 atoms at 1400 K. The DFT code then cooled it on r²SCAN+rVV10's own forces, from 1200 to 300 K at 14 K/ps under 0.3 GPa, at Γ, with large-core PAW datasets, a cutoff of 300 eV, a smearing of 0.15 eV, steps of 7 fs and a loose convergence of the electrons. It then relaxed the atoms and the volume at 0 K, with its usual datasets. One cell's values scatter about the glass's. The load was chosen to bring six trial glasses near their measured densities when a learned potential cooled them. So fast a quench leaves more disorder than a real glass has, and the composition may really crystallise or unmix. The DFT code calculated the cells in r²SCAN+rVV10 at Γ, without spin. A cell counts as relaxed if no force is over 0.15 eV/Å. A learned potential proposes how the ions follow a strain or a field, and directions in which it slides are pinned. That can leave one cell's modulus a fifth too high. The moduli are Voigt's averages, an upper bound. Neighbours are counted within 0.4 Å of the sum of their covalent radii but not across four-membered rings, and their means are over the atoms. The mean bond length averages each kind of bond's median. The formation energy is from the elements' crystals, in the same build and at the same cutoff but on their own k-meshes, with no correction. The electrons' responses are plain r²SCAN's. ε∞ and the Born charges are by perturbation theory, on a shifted 2×2×2 mesh. The spectrum is the DFT code's, of independent electrons on a 2×2×2 mesh, with the empty bands raised by HSE06's shift. Tauc's line is fitted where α is 100,000 to 400,000 per cm. The index is at 1550 nm, from that spectrum alone. The index leaves out the defects' absorption, below the Tauc gap or under 0.25 eV in r²SCAN. From that cut up to the foot of the range of Tauc's fit, or to 0.2 eV above the cut if that is higher, ε₂ is capped by a curve of Tauc's form, (1 − cut/E)², which is scaled to meet the spectrum there, so that ε₂ falls to zero with no step. That shape is a choice. The cut, and the share of ε₂ that the cap keeps, are the whole glass's. A nearly gapless cell's index can be a fifth from the others'. In plain r²SCAN this cell's gap is 1.24 eV at Γ, but 1.15 eV on the spectrum's mesh, so a gap at Γ overstates its band gap.", "check_against_measurements": "None of these values has been checked against measurements.", "atoms_in_the_cell": {"S": 29, "Sb": 34, "Se": 37}, "density_g_per_cm3": 4.453, "youngs_modulus_gpa": null, "mean_coordination": 2.42, "mean_bond_length_angstrom": 2.521, "formation_energy_ev_per_atom": -0.161, "static_dielectric_constant": 20.299, "refractive_index": 2.865, "tauc_gap_ev": 1.647, "bulk_modulus_gpa": null, "shear_modulus_gpa": null, "electronic_dielectric_constant": 8.386, "hse06_gap_between_levels_at_gamma_ev": 1.613, "failures": [], "structure_relaxed_by_dft": {"cubic_cell_side_angstrom": 14.39, "positions_angstrom": {"S": [[13.542, 10.516, 14.039], [10.204, 0.903, 11.893], [9.857, 1.984, 3.053], [5.556, 6.136, 6.055], [4.86, 9.565, 9.429], [6.033, 0.756, 9.207], [13.114, 3.301, 3.206], [9.624, 7.763, 13.246], [13.382, 7.162, 3.023], [6.304, 5.55, 2.369], [5.684, 8.705, 0.539], [14.322, 0.824, 6.684], [4.996, 5.785, 9.619], [1.79, 0.927, 12.695], [9.6, 4.359, 12.907], [7.844, 12.825, 11.394], [1.246, 3.978, 13.381], [2.039, 10.088, 11.68], [8.106, 6.757, 10.226], [6.522, 2.78, 4.326], [11.34, 2.602, 8.504], [9.65, 7.074, 2.859], [1.172, 10.38, 2.838], [6.414, 5.915, 13.096], [8.554, 3.146, 14.198], [8.788, 10.212, 1.702], [1.831, 4.818, 2.374], [11.895, 10.433, 3.15], [12.333, 2.364, 0.124]], "Sb": [[10.134, 12.211, 2.821], [3.597, 8.677, 7.495], [14.084, 5.572, 0.007], [3.509, 10.569, 0.505], [0.169, 8.896, 4.451], [11.517, 7.816, 5.956], [6.88, 4.749, 10.904], [7.34, 8.014, 12.274], [1.417, 2.706, 1.071], [7.049, 12.035, 13.633], [3.784, 8.421, 11.322], [7.895, 1.366, 12.553], [2.884, 4.638, 9.93], [11.555, 2.933, 12.252], [1.121, 12.957, 12.573], [11.207, 1.689, 5.081], [14.133, 13.031, 5.581], [0.064, 5.189, 4.051], [10.772, 8.742, 1.453], [14.351, 3.794, 7.626], [13.837, 11.825, 1.735], [9.176, 1.401, 8.48], [0.059, 8.295, 11.957], [5.89, 12.72, 9.874], [4.479, 6.645, 1.039], [7.967, 8.741, 7.338], [0.245, 10.891, 8.884], [11.101, 3.692, 1.784], [4.922, 4.626, 4.154], [13.59, 0.299, 9.001], [10.355, 4.913, 8.367], [11.157, 11.015, 13.483], [4.022, 0.623, 13.787], [7.722, 8.459, 3.542]], "Se": [[4.169, 1.572, 10.079], [13.834, 7.52, 7.245], [10.595, 8.97, 11.654], [1.962, 10.65, 6.952], [1.326, 13.213, 9.465], [0.322, 2.498, 9.858], [7.715, 6.527, 5.73], [5.234, 9.879, 5.777], [12.387, 13.978, 3.904], [7.519, 12.034, 7.988], [10.996, 5.267, 5.858], [12.793, 6.072, 12.266], [5.668, 12.09, 6.448], [4.921, 13.732, 2.629], [11.04, 13.301, 0.703], [5.649, 1.759, 6.092], [13.389, 5.888, 8.928], [8.941, 9.999, 5.288], [11.931, 12.285, 11.341], [3.469, 1.156, 5.462], [4.009, 2.525, 1.15], [10.391, 8.277, 8.23], [1.313, 7.61, 14.069], [7.217, 0.022, 0.327], [12.676, 11.805, 7.343], [2.371, 7.431, 4.691], [8.008, 3.68, 7.963], [2.429, 4.584, 7.385], [1.898, 12.87, 0.816], [3.456, 13.39, 4.512], [4.696, 2.605, 12.145], [4.625, 11.693, 12.758], [13.112, 14.028, 12.382], [1.84, 7.183, 10.049], [5.377, 11.494, 2.181], [3.839, 8.277, 3.04], [9.35, 0.234, 6.164]]}}, "notes_on_the_results": {"why_null": "Values of youngs_modulus_gpa, bulk_modulus_gpa and shear_modulus_gpa that aren't known to be sound are left out."}, "run_times": ["melt and quench on a learned NEP in LAMMPS, and an anneal on PET-MAD-S 1.6, of which only 4 hot melts are used here, 6 runs (100 atoms): 720 to 967 s each on 4 vCPUs (Intel Xeon).", "r²SCAN+rVV10 dynamics in the DFT code, for one of a quench's four stages, 16 runs (100 atoms): 242 to 426 s each on one H100.", "r²SCAN+rVV10 relaxation, 4 runs (100 atoms): 123 to 382 s each on 8 vCPUs (AMD EPYC).", "r²SCAN optical spectrum and HSE06 levels in the DFT code, 4 runs (100 atoms): 103 to 142 s each on 16 vCPUs (AMD EPYC).", "r²SCAN+rVV10 elastic constants in the DFT code, with the ions' moves proposed by the learned potential PET-MAD-S 1.6, 4 runs (100 atoms): 155 to 325 s each on 16 vCPUs (AMD EPYC, Intel Xeon).", "r²SCAN response to a field in the DFT code, 4 runs (100 atoms): 20 to 25 s each on one H100.", "r²SCAN+rVV10 force constants in the DFT code, along moves proposed by the learned potential PET-MAD-S 1.6, 4 runs (100 atoms): 140 to 276 s each on 16 vCPUs (AMD EPYC, Intel Xeon)."]}